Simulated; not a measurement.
{"formula": "Zn3Fe2O7", "space_group": "Cmc2_1", "property": "effective masses", "method": {"name": "r²SCAN+U without spin–orbit coupling or phonons, as the bare bands' conductivity masses, averaged over each edge's carriers at 300 K", "program": "The DFT code and BoltzTraP2 26.3.1"}, "notes": ["A carrier's mass is the harmonic mean over directions.", "The distance to the next band is the least at one k-point, among the states within 0.1 eV of the edge.", "The masses are averaged over magnetic domains.", "The moments are held in their order, which a real crystal may have lost at 300 K. Another order, even of nearly the same energy, can halve or double a heavy mass.", "These masses can depend strongly on the U, and with the same U two codes differed by a quarter in one of our tests. Real carriers in such a crystal may hop as small polarons, which are left out.", "The remaining notes are on the crystal's structure and ground state.", "In our tests on oxides, the gap in r²SCAN with a U missed measured ones by 0.5 eV on average, and was about as often too wide as too narrow.", "r²SCAN+U can choose the wrong magnetic order, or give one to a crystal that really has none."], "caution": "Some of these results are doubtful; see the notes after them.", "structure": {"cell": {"a": 17.679, "b": 5.248, "c": 5.121}, "sites": [["Zn", "4a", 0, 0.2261, 0], ["Zn", "8b", 0.196, 0.2685, 0.0718], ["Fe", "8b", 0.1035, 0.2579, 0.526], ["O", "4a", 0, 0.1449, 0.61], ["O", "8b", 0.0784, 0.4045, 0.2083], ["O", "8b", 0.1331, 0.0774, 0.816], ["O", "8b", 0.2044, 0.3621, 0.4588]], "relaxed_in": "r²SCAN+U (U = 2.5 eV on Fe)", "starting_structure": "a calculated one from the Alexandria database"}, "values": {"electron_mass_mₑ": 6.1, "electron_masses_by_direction_mₑ": {"along b": 5.8, "along c": 6.1, "along a": 6.3}, "electron_density_of_states_mass_mₑ": 7.0, "effective_density_of_conduction_states_at_300_K_per_cm3": 4.7e+20, "distance_to_the_next_conduction_band_of_its_spin_eV": 0.07, "hole_mass_mₑ": 2.7, "hole_masses_by_direction_mₑ": {"along a": 2.0, "along c": 2.2, "along b": 6.8}, "hole_density_of_states_mass_mₑ": 3.8, "effective_density_of_valence_states_at_300_K_per_cm3": 1.9e+20, "distance_to_the_next_valence_band_of_its_spin_eV": 0.0}, "ground_state": {"method": "r²SCAN+U", "program": "dft", "energy_above_hull_meV_per_atom": 116, "magnetic_order": "antiferromagnetic"}, "notes_on_the_results": {"notes": ["The gap of these bands, 0.66 eV, is well under HSE06's, 1.55, but HSE06 can overstate the gaps of such compounds, so either may be the nearer.", "The magnetic cell is twice as large as the crystal's primitive cell. That folds the bands, so the next band can be the same one, brought from another wavevector."], "on_the_method": {"known_error": "We have no test on magnets or on bands as narrow as its electrons', whose masses depend strongly on the functional and the U, and whose real carriers often hop as small polarons."}}, "run_times": {"this_property": ["r²SCAN+U single point with band energies, 10 runs (48 atoms, 96 k-points, spin-polarised): from 53 s (bands at 1 k-point) to 4.3 min (bands at 160 k-points) on 16 vCPUs (AMD EPYC), summing to 30 min.", "BoltzTraP2, band interpolation and Boltzmann transport (48 atoms, 26 bands, 519 irreducible k-points): 10 s on 4 vCPUs (AMD EPYC).", "Together these used 8.1 vCPU-hours."]}}